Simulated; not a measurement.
{"material": "amorphous B₀.₉P₀.₁O₁.₆ on Si", "family": "amorphous insulators on silicon, germanium and other cubic channels", "design": {"channel": "Si", "host": "B", "guest": "P", "share": 0.1, "nitrogen": 0}, "what": "one periodic stack of amorphous B₀.₉P₀.₁O₁.₆ and Si(001), with two interfaces", "formula": "B49O102P5Si88", "method": "A stack is periodic, with two abrupt interfaces on Si(001), and has no native oxide, interlayer, hydrogen or fixed charge. The insulator has just enough extra anions to take the electrons of the faces' cut bonds. The insulator was melted and quenched between the faces by the learned potential PET-MAD, with every mass set to 25 u, under restraints that keep the channel whole, its back bonds free of anions, the anions apart and the film unpolarised. Then r²SCAN relaxed it for up to about eight steps at one k-point, with the channel's inner planes held, and lined up the two sides by the potentials at their atoms. The insulator's edges are medians over 5 cells of the glass alone, which PET-MAD quenched and r²SCAN relaxed. They are from PBE0 with 1/ε∞ of exact exchange, in one snapshot of PET-MAD's zero-point and 300 K vibrations. The channel's edges are HSE06's at r²SCAN's lattice, with the valence edge raised as spin–orbit coupling raises r²SCAN's. The code is our DFT code, but for the channel's lattice and spin–orbit shift and the glass's ε∞, which are VASP's.", "check_against_measurements": {"summary": "This method failed its check, against internal photoemission from one group on 12 channels and photoemission from seven groups on silicon. Between channels, a change in the insulator's conduction edge over the channel's valence edge was 0.68 eV off (root mean square), where 0.5 was allowed and predicting no change gives 0.70. A change of insulator was 0.69 eV off for electrons, against 0.64, and 0.87 for holes, against 0.92. Without silica, both were about twice as far off as predicting no change. Against internal photoemission, the conduction edges of insulators other than silica lay 0.5 eV too low on silicon, on average, and 0.5 eV too high on germanium. Barriers for holes were 0.7 eV too high on average, and Al₂O₃'s and HfO₂'s on silicon 0.9 to 2.3 eV too high. Nine of the alloy channels weren't compared, SiGe among them. The channel's gap, which the barrier for electrons subtracts, is unchecked, as are the density, the permittivity and the bonds.", "properties": {}}, "caveats": ["The potential feels no long-range field, and it sets where the ions near the interface end up, and so the interface's dipole. Melting eight pairs again in r²SCAN moved their mean barriers by up to 0.7 eV, and the standard errors leave that out.", "A stack has a gap if r²SCAN gives it over 0.3 eV at its one k-point. The others are averaged in, and the mean is unsound if they are the majority.", "By our own rule, a cell is partly crystallised if its cations' strongest Bragg peak is over half a perfect crystal's. Glassy ones have 0.15 to 0.4 of it, and some lie between.", "The hybrid's gaps of these glasses can miss those of real films by about 2 eV either way. Silica's is 9.9 eV against a measured 8.9 (Afanas'ev and Stesmans, 2000)."], "this_stack": {"electron_barrier_ev": 4.138, "hole_barrier_ev": 5.257, "r2scan_gap_at_one_k_point_ev": 0.059}, "mean_of_all_stacks": {"electron_barrier_ev": 4.052, "hole_barrier_ev": 5.343, "percent_with_a_gap": 70.0}, "partly_crystallised": false, "strongest_bragg_peak_of_the_cations": 0.185, "mean_atom_of_the_channel_faces": {"bonds_to_insulator_anions": 2.125, "bonds_to_insulator_cations": 0.0, "bonds_along_the_face": 0.0, "share_with_under_four_bonds": 0.0}, "largest_force_left_ev_angstrom": 0.187, "quench_ps": 13.8, "structure_from_learned_potential": {"lattice_angstrom": [[10.88, 0.0, 0.0], [0.0, 10.88, 0.0], [0.0, 0.0, 33.883]], "sites_fractional": [["Si", 0.9811, 0.975, 0.3996], ["Si", 0.2831, 0.2824, 0.4053], ["Si", 0.0086, 0.5464, 0.4108], ["Si", 0.2287, 0.7174, 0.4022], ["Si", 0.5325, 0.0222, 0.4031], ["Si", 0.7365, 0.2302, 0.4023], ["Si", 0.4913, 0.4854, 0.3971], ["Si", 0.8437, 0.7327, 0.4199], ["Si", 0.1312, 0.3764, 0.3631], ["Si", 0.378, 0.126, 0.3647], ["Si", 0.1243, 0.8647, 0.3618], ["Si", 0.3797, 0.6299, 0.361], ["Si", 0.6302, 0.3696, 0.3606], ["Si", 0.8763, 0.1223, 0.3616], ["Si", 0.6307, 0.8768, 0.3621], ["Si", 0.8769, 0.6258, 0.3597], ["Si", 0.0042, 0.2512, 0.323], ["Si", 0.2508, 0.9993, 0.3237], ["Si", 1.0, 0.75, 0.3198], ["Si", 0.2519, 0.5009, 0.3217], ["Si", 0.4992, 0.2474, 0.3213], ["Si", 0.7498, 0.9998, 0.3212], ["Si", 0.5044, 0.7559, 0.3219], ["Si", 0.7498, 0.4994, 0.3213], ["Si", 0.125, 0.125, 0.281], ["Si", 0.375, 0.375, 0.281], ["Si", 0.125, 0.625, 0.281], ["Si", 0.375, 0.875, 0.281], ["Si", 0.625, 0.125, 0.281], ["Si", 0.875, 0.375, 0.281], ["Si", 0.625, 0.625, 0.281], ["Si", 0.875, 0.875, 0.281], ["Si", 0.0, 0.0, 0.2408], ["Si", 0.25, 0.25, 0.2408], ["Si", 0.0, 0.5, 0.2408], ["Si", 0.25, 0.75, 0.2408], ["Si", 0.5, 0.0, 0.2408], ["Si", 0.75, 0.25, 0.2408], ["Si", 0.5, 0.5, 0.2408], ["Si", 0.75, 0.75, 0.2408], ["Si", 0.125, 0.375, 0.2007], ["Si", 0.375, 0.125, 0.2007], ["Si", 0.125, 0.875, 0.2007], ["Si", 0.375, 0.625, 0.2007], ["Si", 0.625, 0.375, 0.2007], ["Si", 0.875, 0.125, 0.2007], ["Si", 0.625, 0.875, 0.2007], ["Si", 0.875, 0.625, 0.2007], ["Si", 0.0, 0.25, 0.1605], ["Si", 0.25, 0.0, 0.1605], ["Si", 0.0, 0.75, 0.1605], ["Si", 0.25, 0.5, 0.1605], ["Si", 0.5, 0.25, 0.1605], ["Si", 0.75, 0.0, 0.1605], ["Si", 0.5, 0.75, 0.1605], ["Si", 0.75, 0.5, 0.1605], ["Si", 0.125, 0.125, 0.1204], ["Si", 0.375, 0.375, 0.1204], ["Si", 0.125, 0.625, 0.1204], ["Si", 0.375, 0.875, 0.1204], ["Si", 0.625, 0.125, 0.1204], ["Si", 0.875, 0.375, 0.1204], ["Si", 0.625, 0.625, 0.1204], ["Si", 0.875, 0.875, 0.1204], ["Si", 0.0047, 0.999, 0.0811], ["Si", 0.2483, 0.2474, 0.0798], ["Si", 0.9993, 0.5015, 0.0804], ["Si", 0.2529, 0.7446, 0.0804], ["Si", 0.4992, 0.0038, 0.0787], ["Si", 0.7497, 0.2459, 0.0794], ["Si", 0.5045, 0.4977, 0.0795], ["Si", 0.7442, 0.7515, 0.0797], ["Si", 0.127, 0.3777, 0.0408], ["Si", 0.3651, 0.1205, 0.0373], ["Si", 0.1246, 0.8678, 0.0417], ["Si", 0.3814, 0.6239, 0.0394], ["Si", 0.621, 0.3659, 0.0381], ["Si", 0.8822, 0.1223, 0.0409], ["Si", 0.6286, 0.8835, 0.0381], ["Si", 0.8632, 0.6174, 0.041], ["Si", 0.9803, 0.2742, 0.0022], ["Si", 0.2598, 0.9676, 0.9978], ["Si", 0.9806, 0.7547, 0.0051], ["Si", 0.2758, 0.4763, 0.0008], ["Si", 0.4733, 0.2616, 0.9978], ["Si", 0.7905, 0.976, 0.9992], ["Si", 0.4808, 0.7759, 0.0007], ["Si", 0.7645, 0.4712, 0.9982], ["O", 0.2584, 0.7788, 0.4446], ["O", 0.5874, 0.92, 0.6801], ["O", 0.7191, 0.0751, 0.7035], ["O", 0.5282, 0.1868, 0.9607], ["P", 0.6044, 0.6498, 0.4645], ["B", 0.5811, 0.6225, 0.6327], ["O", 0.3121, 0.123, 0.6535], ["O", 0.6405, 0.8931, 0.9366], ["O", 0.0543, 0.0478, 0.4344], ["O", 0.3356, 0.1677, 0.5107], ["O", 0.6318, 0.1295, 0.4154], ["O", 0.3908, 0.3855, 0.4134], ["P", 0.2371, 0.6301, 0.7664], ["B", 0.8872, 0.375, 0.5297], ["O", 0.3752, 0.3722, 0.9854], ["O", 0.9525, 0.6533, 0.4412], ["B", 0.2997, 0.2625, 0.4863], ["O", 0.5786, 0.5152, 0.899], ["O", 0.8041, 0.8814, 0.6854], ["O", 0.3592, 0.1911, 0.5825], ["O", 0.8817, 0.8781, 0.42], ["O", 0.3173, 0.3223, 0.6436], ["B", 0.3677, 0.7103, 0.7066], ["O", 0.1959, 0.0003, 0.9563], ["B", 0.9623, 0.6773, 0.6159], ["O", 0.0553, 0.3406, 0.9042], ["O", 0.7097, 0.5082, 0.9558], ["O", 0.7715, 0.0508, 0.9595], ["O", 0.4075, 0.4663, 0.5537], ["B", 0.3075, 0.9676, 0.7816], ["O", 0.3215, 0.5697, 0.8807], ["O", 0.4155, 0.3741, 0.8842], ["O", 0.9329, 0.4593, 0.5589], ["O", 0.6703, 0.5731, 0.6565], ["O", 0.9907, 0.7244, 0.5802], ["B", 0.121, 0.0887, 0.7698], ["B", 0.7391, 0.8738, 0.5801], ["O", 0.8942, 0.2708, 0.6631], ["O", 0.0488, 0.6745, 0.9713], ["O", 0.108, 0.6096, 0.7746], ["O", 0.0155, 0.9477, 0.9203], ["O", 0.4079, 0.8089, 0.6868], ["B", 0.3397, 0.4771, 0.52], ["B", 0.2747, 0.7863, 0.8249], ["B", 0.3163, 0.4455, 0.8756], ["O", 0.3691, 0.8691, 0.9883], ["O", 0.4267, 0.9396, 0.7736], ["B", 0.5907, 0.1896, 0.9244], ["O", 0.5415, 0.7169, 0.9614], ["O", 0.3082, 0.8068, 0.5124], ["O", 0.189, 0.9522, 0.4811], ["O", 0.5519, 0.2197, 0.5368], ["O", 0.863, 0.2583, 0.5386], ["P", 0.0182, 0.4367, 0.5955], ["O", 0.857, 0.2284, 0.8332], ["O", 0.7797, 0.8885, 0.6177], ["O", 0.6593, 0.2886, 0.8105], ["O", 0.8451, 0.9336, 0.7971], ["O", 0.4093, 0.6852, 0.5602], ["B", 0.4514, 0.5712, 0.5723], ["B", 0.7382, 0.1972, 0.8226], ["O", 0.2149, 0.3918, 0.8593], ["O", 0.576, 0.8905, 0.5046], ["B", 0.3406, 0.694, 0.5264], ["O", 0.9067, 0.7308, 0.6465], ["P", 0.4015, 0.2099, 0.6273], ["O", 0.899, 0.0561, 0.5594], ["O", 0.153, 0.5884, 0.4109], ["O", 0.3134, 0.6877, 0.8015], ["B", 0.9046, 0.3651, 0.6905], ["B", 0.6333, 0.1484, 0.7218], ["O", 0.8253, 0.4289, 0.8056], ["B", 0.9546, 0.9707, 0.8135], ["O", 0.0755, 0.1971, 0.7547], ["O", 0.6524, 0.2725, 0.7216], ["O", 0.1667, 0.2486, 0.6925], ["O", 0.5106, 0.7568, 0.4543], ["O", 0.8752, 0.3735, 0.9896], ["O", 0.4736, 0.3976, 0.7242], ["O", 0.5301, 0.5553, 0.603], ["O", 0.0061, 0.8862, 0.5352], ["B", 0.8763, 0.3726, 0.4554], ["O", 0.1222, 0.1324, 0.906], ["B", 0.5537, 0.9416, 0.5406], ["B", 0.5348, 0.992, 0.7631], ["B", 0.5321, 0.3981, 0.8974], ["O", 0.7262, 0.7089, 0.4489], ["O", 0.6416, 0.9305, 0.773], ["B", 0.9335, 0.8086, 0.5563], ["O", 0.6057, 0.3035, 0.9075], ["O", 0.8274, 0.4642, 0.6881], ["O", 0.9839, 0.9565, 0.8522], ["B", 0.6624, 0.5679, 0.9234], ["B", 0.1353, 0.6229, 0.9475], ["O", 0.2512, 0.7684, 0.8636], ["O", 0.7894, 0.2906, 0.4437], ["O", 0.8813, 0.8576, 0.9909], ["O", 0.2166, 0.5368, 0.9612], ["B", 0.0747, 0.2337, 0.9237], ["O", 0.0128, 0.3824, 0.8366], ["B", 0.5203, 0.8215, 0.6684], ["O", 0.0048, 0.5541, 0.6213], ["O", 0.6469, 0.4463, 0.7639], ["O", 0.0421, 0.0139, 0.7883], ["O", 0.3022, 0.5904, 0.5068], ["B", 0.7305, 0.9802, 0.7971], ["O", 0.8817, 0.4201, 0.493], ["O", 0.3155, 0.5098, 0.7565], ["B", 0.7113, 0.3915, 0.7938], ["O", 0.5535, 0.7435, 0.6386], ["O", 0.4815, 0.9691, 0.4457], ["P", 0.4371, 0.1544, 0.5437], ["B", 0.8301, 0.8329, 0.6498], ["B", 0.8135, 0.2821, 0.6322], ["O", 0.8161, 0.1916, 0.6046], ["O", 0.9621, 0.415, 0.4291], ["B", 0.8983, 0.3466, 0.8258], ["B", 0.7454, 0.4739, 0.6575], ["B", 0.0805, 0.2659, 0.7219], ["O", 0.4483, 0.0115, 0.547], ["O", 0.6074, 0.6066, 0.5051], ["B", 0.8574, 0.1717, 0.5679], ["O", 0.265, 0.7199, 0.7302], ["O", 0.2547, 0.2294, 0.4499], ["B", 0.092, 0.0235, 0.4719], ["B", 0.0944, 0.3696, 0.8663], ["O", 0.4303, 0.6003, 0.7041], ["O", 0.3006, 0.3813, 0.4974], ["O", 0.2517, 0.8985, 0.81], ["O", 0.5332, 0.2073, 0.6337], ["B", 0.7169, 0.9971, 0.923], ["O", 0.8091, 0.9613, 0.8945], ["O", 0.2437, 0.0619, 0.7645], ["B", 0.5888, 0.3704, 0.7372], ["O", 0.0446, 0.2216, 0.963], ["O", 0.6976, 0.081, 0.819], ["O", 0.5371, 0.101, 0.7429], ["B", 0.5211, 0.8756, 0.4691], ["O", 0.0246, 0.077, 0.5019], ["B", 0.2386, 0.6618, 0.8841], ["B", 0.2489, 0.8434, 0.4787], ["B", 0.7031, 0.9587, 0.6895], ["O", 0.6291, 0.9262, 0.5716], ["B", 0.9771, 0.009, 0.5318], ["B", 0.4077, 0.5026, 0.7286], ["B", 0.1109, 0.0231, 0.9271], ["B", 0.63, 0.772, 0.9363], ["O", 0.9948, 0.3577, 0.7177], ["O", 0.5687, 0.5468, 0.4344], ["O", 0.7462, 0.3874, 0.6275], ["O", 0.6391, 0.0924, 0.9067], ["O", 0.6976, 0.6872, 0.9158], ["O", 0.8084, 0.813, 0.5526], ["B", 0.255, 0.2321, 0.6666], ["O", 0.1408, 0.6602, 0.9096], ["B", 0.9301, 0.9563, 0.8889]]}, "structure_after_r2scan": {"lattice_angstrom": [[10.88, 0.0, 0.0], [0.0, 10.88, 0.0], [0.0, 0.0, 33.883]], "sites_fractional": [["Si", 0.9765, 0.9785, 0.3979], ["Si", 0.2826, 0.2867, 0.4044], ["Si", 0.004, 0.5595, 0.4125], ["Si", 0.223, 0.7269, 0.4025], ["Si", 0.533, 0.027, 0.4028], ["Si", 0.734, 0.2355, 0.4007], ["Si", 0.4873, 0.4907, 0.3967], ["Si", 0.8334, 0.7415, 0.4183], ["Si", 0.132, 0.377, 0.3617], ["Si", 0.3768, 0.1279, 0.3641], ["Si", 0.1198, 0.8677, 0.361], ["Si", 0.3762, 0.6365, 0.3619], ["Si", 0.626, 0.3743, 0.3605], ["Si", 0.8746, 0.1275, 0.361], ["Si", 0.633, 0.8747, 0.3636], ["Si", 0.8752, 0.6257, 0.3594], ["Si", 0.0038, 0.2525, 0.3222], ["Si", 0.25, 0.9996, 0.3232], ["Si", 0.9989, 0.7492, 0.3196], ["Si", 0.253, 0.5042, 0.3217], ["Si", 0.4991, 0.2487, 0.321], ["Si", 0.7496, 0.9998, 0.3214], ["Si", 0.505, 0.7567, 0.3222], ["Si", 0.7492, 0.499, 0.321], ["Si", 0.125, 0.125, 0.281], ["Si", 0.375, 0.375, 0.281], ["Si", 0.125, 0.625, 0.281], ["Si", 0.375, 0.875, 0.281], ["Si", 0.625, 0.125, 0.281], ["Si", 0.875, 0.375, 0.281], ["Si", 0.625, 0.625, 0.281], ["Si", 0.875, 0.875, 0.281], ["Si", 0.0, 0.0, 0.2408], ["Si", 0.25, 0.25, 0.2408], ["Si", 0.0, 0.5, 0.2408], ["Si", 0.25, 0.75, 0.2408], ["Si", 0.5, 0.0, 0.2408], ["Si", 0.75, 0.25, 0.2408], ["Si", 0.5, 0.5, 0.2408], ["Si", 0.75, 0.75, 0.2408], ["Si", 0.125, 0.375, 0.2007], ["Si", 0.375, 0.125, 0.2007], ["Si", 0.125, 0.875, 0.2007], ["Si", 0.375, 0.625, 0.2007], ["Si", 0.625, 0.375, 0.2007], ["Si", 0.875, 0.125, 0.2007], ["Si", 0.625, 0.875, 0.2007], ["Si", 0.875, 0.625, 0.2007], ["Si", 0.0, 0.25, 0.1605], ["Si", 0.25, 0.0, 0.1605], ["Si", 0.0, 0.75, 0.1605], ["Si", 0.25, 0.5, 0.1605], ["Si", 0.5, 0.25, 0.1605], ["Si", 0.75, 0.0, 0.1605], ["Si", 0.5, 0.75, 0.1605], ["Si", 0.75, 0.5, 0.1605], ["Si", 0.125, 0.125, 0.1204], ["Si", 0.375, 0.375, 0.1204], ["Si", 0.125, 0.625, 0.1204], ["Si", 0.375, 0.875, 0.1204], ["Si", 0.625, 0.125, 0.1204], ["Si", 0.875, 0.375, 0.1204], ["Si", 0.625, 0.625, 0.1204], ["Si", 0.875, 0.875, 0.1204], ["Si", 0.0041, 0.9999, 0.0813], ["Si", 0.2476, 0.2489, 0.08], ["Si", 0.9993, 0.5022, 0.0806], ["Si", 0.2527, 0.7455, 0.0804], ["Si", 0.4991, 0.0041, 0.079], ["Si", 0.7489, 0.2474, 0.0796], ["Si", 0.5039, 0.4988, 0.0797], ["Si", 0.7445, 0.7519, 0.08], ["Si", 0.1276, 0.3808, 0.0407], ["Si", 0.3657, 0.1225, 0.038], ["Si", 0.1249, 0.8702, 0.0421], ["Si", 0.3826, 0.626, 0.0394], ["Si", 0.6211, 0.3688, 0.0383], ["Si", 0.8823, 0.1248, 0.0413], ["Si", 0.6295, 0.8846, 0.0385], ["Si", 0.8651, 0.6195, 0.0414], ["Si", 0.9796, 0.2774, 0.0031], ["Si", 0.2612, 0.9705, 0.9989], ["Si", 0.9819, 0.7574, 0.0056], ["Si", 0.2766, 0.4801, 0.0008], ["Si", 0.4724, 0.2648, 0.9988], ["Si", 0.7916, 0.9772, 0.0002], ["Si", 0.4818, 0.7792, 0.0008], ["Si", 0.7659, 0.4747, 0.9992], ["O", 0.2451, 0.8008, 0.4438], ["O", 0.5521, 0.904, 0.6895], ["O", 0.6906, 0.0514, 0.7142], ["O", 0.5279, 0.1895, 0.9617], ["P", 0.5973, 0.6578, 0.4641], ["B", 0.5538, 0.6175, 0.6347], ["O", 0.2499, 0.1401, 0.6539], ["O", 0.6371, 0.9034, 0.9342], ["O", 0.0553, 0.0418, 0.4337], ["O", 0.2986, 0.1838, 0.514], ["O", 0.6333, 0.1329, 0.4154], ["O", 0.3886, 0.3901, 0.4139], ["P", 0.1883, 0.5738, 0.7568], ["B", 0.8568, 0.3675, 0.528], ["O", 0.3742, 0.3742, 0.9855], ["O", 0.9458, 0.6685, 0.441], ["B", 0.2812, 0.2729, 0.4854], ["O", 0.5848, 0.5265, 0.8994], ["O", 0.7689, 0.8665, 0.6877], ["O", 0.3248, 0.1967, 0.5854], ["O", 0.8733, 0.8864, 0.4187], ["O", 0.2976, 0.3344, 0.6458], ["B", 0.3401, 0.6819, 0.7075], ["O", 0.1995, 0.0054, 0.9572], ["B", 0.9133, 0.6687, 0.6134], ["O", 0.061, 0.3489, 0.9068], ["O", 0.7127, 0.5173, 0.957], ["O", 0.7725, 0.0528, 0.9605], ["O", 0.3847, 0.4723, 0.5523], ["B", 0.2823, 0.9462, 0.7859], ["O", 0.327, 0.5821, 0.8818], ["O", 0.4206, 0.3859, 0.8849], ["O", 0.8875, 0.44, 0.5615], ["O", 0.6408, 0.562, 0.6576], ["O", 0.9346, 0.7089, 0.5761], ["B", 0.1133, 0.0952, 0.7709], ["B", 0.6887, 0.8782, 0.5847], ["O", 0.8404, 0.2431, 0.6575], ["O", 0.0515, 0.6806, 0.9712], ["O", 0.0621, 0.5331, 0.754], ["O", 0.0177, 0.9583, 0.9212], ["O", 0.3749, 0.7865, 0.6897], ["B", 0.3243, 0.4866, 0.5173], ["B", 0.2266, 0.7459, 0.8137], ["B", 0.3215, 0.458, 0.8769], ["O", 0.3694, 0.8717, 0.9888], ["O", 0.4057, 0.9279, 0.791], ["B", 0.5934, 0.1998, 0.9263], ["O", 0.5421, 0.726, 0.9606], ["O", 0.2986, 0.8153, 0.5118], ["O", 0.1478, 0.942, 0.4889], ["O", 0.5172, 0.2261, 0.54], ["O", 0.8271, 0.2489, 0.5317], ["P", 0.989, 0.4362, 0.5945], ["O", 0.8601, 0.2399, 0.839], ["O", 0.7392, 0.9003, 0.6208], ["O", 0.6577, 0.2977, 0.8205], ["O", 0.8368, 0.9317, 0.8036], ["O", 0.3963, 0.6906, 0.5593], ["B", 0.4296, 0.5747, 0.572], ["B", 0.7406, 0.2065, 0.83], ["O", 0.2175, 0.4058, 0.8616], ["O", 0.5479, 0.8994, 0.5079], ["B", 0.3313, 0.7024, 0.5248], ["O", 0.8638, 0.7292, 0.6437], ["P", 0.3612, 0.2079, 0.6308], ["O", 0.8239, 0.0413, 0.5503], ["O", 0.1492, 0.5981, 0.413], ["O", 0.229, 0.6284, 0.7978], ["B", 0.8464, 0.3221, 0.6895], ["B", 0.6131, 0.127, 0.7352], ["O", 0.8224, 0.4364, 0.8097], ["B", 0.9464, 0.9839, 0.8155], ["O", 0.1024, 0.1953, 0.7462], ["O", 0.6408, 0.2491, 0.7348], ["O", 0.1116, 0.2958, 0.6848], ["O", 0.5049, 0.7663, 0.4542], ["O", 0.8748, 0.3759, 0.9896], ["O", 0.4727, 0.382, 0.7279], ["O", 0.5004, 0.5554, 0.6042], ["O", 0.9257, 0.8639, 0.5282], ["B", 0.8735, 0.3815, 0.4548], ["O", 0.1292, 0.1408, 0.9073], ["B", 0.5153, 0.9498, 0.5429], ["B", 0.5153, 0.9794, 0.7806], ["B", 0.5365, 0.41, 0.8989], ["O", 0.7207, 0.7156, 0.4495], ["O", 0.6214, 0.9209, 0.792], ["B", 0.8658, 0.7901, 0.5544], ["O", 0.6072, 0.3165, 0.9114], ["O", 0.7762, 0.4269, 0.6891], ["O", 0.9893, 0.975, 0.853], ["B", 0.6675, 0.5784, 0.9247], ["B", 0.1451, 0.6374, 0.9486], ["O", 0.2366, 0.7595, 0.8531], ["O", 0.7893, 0.3007, 0.4409], ["O", 0.8813, 0.8586, 0.9909], ["O", 0.2206, 0.5445, 0.9611], ["B", 0.0784, 0.24, 0.9254], ["O", 0.0132, 0.3977, 0.8401], ["B", 0.4899, 0.8079, 0.6738], ["O", 0.9573, 0.5484, 0.6215], ["O", 0.6382, 0.4398, 0.7696], ["O", 0.0122, 0.0443, 0.7869], ["O", 0.2944, 0.6015, 0.5038], ["B", 0.7229, 0.9797, 0.8074], ["O", 0.8706, 0.4238, 0.4932], ["O", 0.2881, 0.4681, 0.7509], ["B", 0.7072, 0.3956, 0.8004], ["O", 0.5297, 0.7385, 0.6427], ["O", 0.48, 0.9793, 0.4459], ["P", 0.4009, 0.1627, 0.546], ["B", 0.7909, 0.8315, 0.6502], ["B", 0.7625, 0.2675, 0.6266], ["O", 0.7617, 0.1865, 0.5962], ["O", 0.966, 0.4274, 0.4318], ["B", 0.8986, 0.3586, 0.8306], ["B", 0.7023, 0.4535, 0.6574], ["B", 0.0437, 0.2592, 0.7182], ["O", 0.4082, 0.0198, 0.5466], ["O", 0.5972, 0.6139, 0.5047], ["B", 0.8018, 0.1621, 0.5598], ["O", 0.2265, 0.6745, 0.7249], ["O", 0.2496, 0.2328, 0.4486], ["B", 0.0572, 0.01, 0.4725], ["B", 0.0978, 0.3813, 0.8692], ["O", 0.4194, 0.5834, 0.7085], ["O", 0.2857, 0.3938, 0.4935], ["O", 0.2088, 0.845, 0.7902], ["O", 0.4877, 0.1788, 0.6402], ["B", 0.7182, 0.006, 0.9234], ["O", 0.8122, 0.9705, 0.8947], ["O", 0.2325, 0.056, 0.7756], ["B", 0.5828, 0.3565, 0.7451], ["O", 0.0429, 0.2227, 0.9638], ["O", 0.701, 0.0911, 0.8244], ["O", 0.5187, 0.0832, 0.7576], ["B", 0.5096, 0.8845, 0.47], ["O", 0.964, 0.0528, 0.4962], ["B", 0.2421, 0.6732, 0.8825], ["B", 0.2283, 0.8506, 0.4801], ["B", 0.6702, 0.941, 0.6969], ["O", 0.5814, 0.9369, 0.5762], ["B", 0.9041, 0.9874, 0.5243], ["B", 0.3953, 0.4786, 0.7296], ["B", 0.1151, 0.0315, 0.9283], ["B", 0.6315, 0.7821, 0.936], ["O", 0.9245, 0.2959, 0.7197], ["O", 0.5642, 0.5551, 0.4337], ["O", 0.696, 0.3742, 0.6258], ["O", 0.6465, 0.107, 0.9074], ["O", 0.7039, 0.6975, 0.9172], ["O", 0.7417, 0.7971, 0.559], ["B", 0.2093, 0.2588, 0.665], ["O", 0.1602, 0.6898, 0.9125], ["B", 0.9336, 0.9683, 0.8899]]}, "definitions": "The barrier for holes is the channel's valence edge less the insulator's, and that for electrons is the insulator's conduction edge less the channel's. By our own rule, the glass's valence edge passes over one filled level for every 20 anions, which in oxides usually puts it 0.2 to 0.7 eV under the highest, and with nitrogen can put it further. Its conduction edge passes over up to as many empty levels that are spread over fewer than ten atoms.", "run_times": ["r²SCAN and HSE06 on the channel's crystal in our DFT code (8 atoms): 26 s on 16 vCPUs (Intel Xeon).", "melt, quench and vibrations of the glass with PET-MAD, 6 runs (130 atoms): 2,866 to 3,003 s each on 4 vCPUs (AMD EPYC).", "r²SCAN relaxation of the glass in our DFT code, with no result: 2,467 s on 16 vCPUs (Intel Xeon).", "r²SCAN relaxation of the glass in our DFT code, 5 runs (130 atoms): 525 to 730 s each on 16 vCPUs (AMD EPYC, Intel Xeon).", "levels of the glass in our DFT code, once with HSE06 and twice with dielectric-dependent PBE0, 5 runs (130 atoms): 299 to 601 s each on 16 vCPUs (AMD EPYC, Intel Xeon).", "melt and quench of the insulator on the channel with PET-MAD, 10 runs (244 atoms): 558 to 1,752 s each on 16 vCPUs (AMD EPYC, Intel Xeon).", "r²SCAN relaxation of the stack in our DFT code, 10 runs (244 atoms): 106 to 374 s each on 16 vCPUs (AMD EPYC, Intel Xeon)."]}